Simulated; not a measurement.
{"series": "Sn in the voids of amorphous mononitrides", "what_changes": "the metal", "about": "These values are gathered from the members' own records, and the series may have further members that aren't given here. A pair of members is compared in the methods that have both. The methods disagree on it if two put it in opposite orders, each by more than any stated margin, and it's otherwise too close to tell if one is within that margin. Signs are counted likewise. A percentage is null where the mean size is within the margin. Agreement between methods doesn't show that they're right.", "quantities": [{"quantity": "the mean solution energy of an extra atom that was put into a void, against its element, in eV", "methods_and_checks": ["Plane-wave PAW DFT, on paths that a learned potential proposed, in cells of 100 to 120 atoms that learned potentials quenched. The other methods are single points on them, and PBEsol's and RPBE's are scaled to their own volumes. This missed its check. It rests on three loose measurements of Cu's activation energy, with a mark of 25% on average. The last probably includes the energy of solution, and our mean top over the element is 58% under it. We found no value that we could use for amorphous Ta–N, Ta–Si–N, Ti–Si–N, W–N or a carbide. In 32 scored cases in metallic glasses the same barrier was on average 53% off, and too low in all. So these single hops' barriers and rates shouldn't be taken for those of long-range diffusion. No solution energy was checked. Sites differ, so in nitrides and carbides a case's mean solution energy has a standard error of about 0.24 eV (34% of its typical size), and its mean barrier one of 0.23 eV (18%). In other hosts those are 0.16 eV (26%) and 0.18 eV (16%)."], "members": [{"member": "amorphous TiN", "note": "3 of 4 places gave a value. In 1 of 4 places it took a host atom's site. Its record has doubts on 3 of 4 places.", "r²SCAN": 1.68, "PBEsol": 1.33, "RPBE": 1.75}, {"member": "amorphous VN"}, {"member": "amorphous NbN", "note": "In 2 of 6 places it took a host atom's site. Its record has doubts on 2 of 6 places.", "r²SCAN": 1.64, "PBEsol": 1.18, "RPBE": 1.81}, {"member": "amorphous MoN"}, {"member": "amorphous TaN", "note": "In 1 of 6 places it took a host atom's site. Its record has doubts on 2 of 6 places.", "PBEsol": 1.73, "RPBE": 2.1}, {"member": "amorphous WN", "note": "In 2 of 6 places it took a host atom's site. Its record has doubts on 2 of 6 places.", "r²SCAN": 1.91, "PBEsol": 1.57, "RPBE": 2.06}]}, {"quantity": "the mean barrier of the lowest single hop that was found from where it came to rest, in eV", "methods_and_checks": ["Plane-wave PAW DFT, on paths that a learned potential proposed, in cells of 100 to 120 atoms that learned potentials quenched. The other methods are single points on them, and PBEsol's and RPBE's are scaled to their own volumes. This missed its check. It rests on three loose measurements of Cu's activation energy, with a mark of 25% on average. The last probably includes the energy of solution, and our mean top over the element is 58% under it. We found no value that we could use for amorphous Ta–N, Ta–Si–N, Ti–Si–N, W–N or a carbide. In 32 scored cases in metallic glasses the same barrier was on average 53% off, and too low in all. So these single hops' barriers and rates shouldn't be taken for those of long-range diffusion. No solution energy was checked. Sites differ, so in nitrides and carbides a case's mean solution energy has a standard error of about 0.24 eV (34% of its typical size), and its mean barrier one of 0.23 eV (18%). In other hosts those are 0.16 eV (26%) and 0.18 eV (16%)."], "members": [{"member": "amorphous TiN", "note": "3 of 4 places gave a value. In 1 of 4 places it took a host atom's site. Its record has doubts on 3 of 4 places.", "r²SCAN": 2.06, "PBEsol": 1.91, "RPBE": 1.86}, {"member": "amorphous VN"}, {"member": "amorphous NbN", "note": "In 2 of 6 places it took a host atom's site. Its record has doubts on 2 of 6 places.", "r²SCAN": 2.14, "PBEsol": 2.14, "RPBE": 1.93}, {"member": "amorphous MoN", "note": "Its record has doubts on 2 of 6 places.", "PBEsol": 2.03, "RPBE": 1.75}, {"member": "amorphous TaN", "note": "In 1 of 6 places it took a host atom's site. Its record has doubts on 2 of 6 places.", "r²SCAN": 2.54, "PBEsol": 2.51, "RPBE": 2.3}, {"member": "amorphous WN", "note": "In 2 of 6 places it took a host atom's site. Its record has doubts on 2 of 6 places.", "r²SCAN": 1.66, "PBEsol": 1.57, "RPBE": 1.49}]}, {"quantity": "the mean energy at that hop's top, against the guest's element, in eV", "methods_and_checks": ["Plane-wave PAW DFT, on paths that a learned potential proposed, in cells of 100 to 120 atoms that learned potentials quenched. The other methods are single points on them, and PBEsol's and RPBE's are scaled to their own volumes. This missed its check. It rests on three loose measurements of Cu's activation energy, with a mark of 25% on average. The last probably includes the energy of solution, and our mean top over the element is 58% under it. We found no value that we could use for amorphous Ta–N, Ta–Si–N, Ti–Si–N, W–N or a carbide. In 32 scored cases in metallic glasses the same barrier was on average 53% off, and too low in all. So these single hops' barriers and rates shouldn't be taken for those of long-range diffusion. No solution energy was checked. Sites differ, so in nitrides and carbides a case's mean solution energy has a standard error of about 0.24 eV (34% of its typical size), and its mean barrier one of 0.23 eV (18%). In other hosts those are 0.16 eV (26%) and 0.18 eV (16%)."], "members": [{"member": "amorphous TiN", "note": "3 of 4 places gave a value. In 1 of 4 places it took a host atom's site. Its record has doubts on 3 of 4 places.", "r²SCAN": 3.74, "PBEsol": 3.24, "RPBE": 3.61}, {"member": "amorphous VN"}, {"member": "amorphous NbN", "note": "In 2 of 6 places it took a host atom's site. Its record has doubts on 2 of 6 places.", "r²SCAN": 3.77, "PBEsol": 3.32, "RPBE": 3.74}, {"member": "amorphous MoN"}, {"member": "amorphous TaN", "note": "In 1 of 6 places it took a host atom's site. Its record has doubts on 2 of 6 places.", "r²SCAN": 4.56, "PBEsol": 4.25, "RPBE": 4.41}, {"member": "amorphous WN", "note": "In 2 of 6 places it took a host atom's site. Its record has doubts on 2 of 6 places.", "r²SCAN": 3.58, "PBEsol": 3.14, "RPBE": 3.55}]}]}